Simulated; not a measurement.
{"formula": "FeRhO3", "space_group": "R-3c", "property": "random alloy", "of": {"alloy": "(Fe1-xRhx)2O3", "x": 0.5}, "method": {"name": "r²SCAN+U (U = 2.5 eV on Fe) on a special quasirandom cell of 60 atoms, at 0 K and without the entropy of mixing; the gap is HSE06's without spin–orbit coupling, from that cell's highest filled level to its lowest empty one", "program": "The DFT code, and icet 4.0 for the arrangement", "known_error": "In our tests on 44 magnetic insulators of 3d metals, HSE06 missed the measured gap, mostly an edge of absorption, by 0.7 eV on average, and was usually too wide."}, "notes": ["The gap is that of one small arrangement, whose outermost levels may lie on a few atoms, so it can differ in a larger cell.", "r²SCAN+U can choose the wrong magnetic order for an end member, or give one to a crystal that really has none.", "The distances are means over each shared site's 6 nearest atoms.", "The formation energy is relative to Fe's fitted energy, fcc Rh and O₂'s fitted energy."], "values": {"band_gap_eV": 2.24, "mixing_energy_meV_per_atom": 20.4, "interaction_parameter_eV_per_shared_site": 0.204, "formation_energy_eV_per_atom": -1.319, "net_spin_moment_μB_per_atom": 0.0, "mean_sizes_of_spin_moments_in_atomic_spheres_μB": {"Fe": 3.88, "O": 0.07}, "density_g_per_cm3": 6.6, "volume_Å3_per_atom": 10.4, "volume_above_vegards_law_percent": 0.4, "mean_nearest_neighbour_distances_Å": {"Fe–O": 2.04, "Rh–O": 2.05}}, "structure": {"cell": {"a": 5.093, "c": 13.889}, "sites": [[{"Fe": 0.5, "Rh": 0.5}, "12c", 0, 0, 0.1496], ["O", "18e", 0.305, 0, 0.25]], "relaxed_in": "r²SCAN+U", "starting_structure": "one between the relaxed Fe2O3 and Rh2O3, both begun in the structure of Fe2O3, which is a measured one from the Crystallography Open Database"}, "ground_state": {"method": "r²SCAN+U", "program": "dft", "energy_above_hull_meV_per_atom": 24}, "notes_on_the_results": {"notes": ["Among measured and predicted phases the hull is of Fe2O3 (R-3c) and Rh2O3 (Pbcn), and lies 4 meV per atom below the end members in this structure, from which the mixing energy is taken.", "The cell's spins were started in the antiferromagnetic order that was found for Fe2O3. No other start was tried, so a lower state may exist, and a real alloy's spins may be disordered. The mixing energy is taken from each end member's own lowest state, which for Rh2O3 has no moments.", "The structure is the supercell's average, in Fe2O3's symmetry, and the atoms lie up to 0.11 Å from its sites. A learned potential took the relaxation's first steps, and DFT finished it."]}, "run_times": {"this_property": ["r²SCAN+U single point, 18 runs: from 4 s (10 atoms, 108 k-points, spin-polarised, light settings) to 15 s (10 atoms, 432 k-points, spin-polarised) on 4 vCPUs, summing to 2.4 min.", "r²SCAN+U relaxation (10 atoms, 108 k-points, spin-polarised, 5 steps): 8 s on 4 vCPUs (Intel Xeon 6975P-C).", "r²SCAN+U relaxation (10 atoms, 108 k-points, spin-polarised, 6 steps): 4 s on 16 vCPUs (AMD EPYC 9R45).", "r²SCAN+U single point with band energies, 3 runs (10 atoms, 432 k-points, spin-polarised): from 12 s (bands at 61 k-points) to 25 s (bands at 94 k-points) on 4 vCPUs, summing to 59 s.", "The learned potential PET-MAD, first guess at the structure, which DFT may not use (10 atoms): 12 s on 4 vCPUs (AMD EPYC).", "r²SCAN single point, 3 runs (10 atoms): from 8 s (108 k-points, spin-polarised) to 11 s (8×8×8 k-mesh) on 4 vCPUs (Intel Xeon), summing to 28 s.", "r²SCAN relaxation (10 atoms, 6×6×6 k-mesh, 6 steps): 13 s on 4 vCPUs (Intel Xeon).", "r²SCAN single point with band energies, 3 runs (10 atoms, 432 k-points): from 11 s (bands at 11 k-points) to 22 s (bands at 162 k-points) on 4 vCPUs (Intel Xeon), summing to 47 s.", "The learned potential PET-OMat, relaxations of the shaken end members, with the choice of their supercell (60 atoms): 20 s on 4 vCPUs (AMD EPYC).", "icet and the learned potential PET-OMat, search for a special quasirandom structure, and its relaxation to start DFT from (60 atoms): 26 s on 4 vCPUs (AMD EPYC).", "r²SCAN+U relaxation (60 atoms, 36 k-points, spin-polarised, 5 steps): 3.5 min on 16 vCPUs (Intel Xeon).", "r²SCAN+U single point (60 atoms, 4×4×4 k-mesh, spin-polarised): 92 s on 16 vCPUs (AMD EPYC).", "r²SCAN+U single point with band energies, 3 runs (60 atoms, 4×4×4 k-mesh, spin-polarised): from 2.8 min (bands at 53 k-points) to 3.3 min (bands at 96 k-points) on 16 vCPUs, summing to 9.2 min.", "HSE06 single point with band energies (60 atoms, 8 k-points, bands at 3 k-points, spin-polarised): 1.8 min on 32 vCPUs (AMD EPYC).", "Together these used 5.2 vCPU-hours.", "Its runs, timed or not, include those on its pure end members."]}}